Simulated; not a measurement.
{"formula": "Bi2WO4(TeO3)2", "space_group": "C2/c", "property": "point defect", "of": {"defect": "Te on W's site"}, "method": {"name": "HSE06 supercell at one k-point, with the atoms held where r²SCAN+rVV10 left them after a search in PBEsol, and corrected for its size", "program": "VASP 6.6.1, with our DFT code for the band gap and the permittivities, and pydefect 0.10.1 for the correction", "known_error": "This sort of defect wasn't checked systematically, but donors' levels deeper than 0.1 eV were 0.3 eV from measured ones on average, and anion vacancies' 0.5 eV; it binds localised holes less deeply than our study in r²SCAN, by up to 2 eV in the widest gaps."}, "notes": ["Charges from +2 to −2 were calculated, in a supercell of 90 atoms whose images lie 10.4 Å apart. There, at one mean-value k-point, away from Γ, VASP relaxed 18 defect structures with PBEsol, and then, with r²SCAN+rVV10, the best at each charge that the defect held. A relaxation stops, often at its first step in the second functional, once it is predicted to gain under 4 meV more in the first or 8 meV in the second, and that gain is counted. One that runs out of steps may have up to 50 meV left. The size correction (after Kumagai and Oba) uses a static permittivity of 17 to 32 by axis.", "An electron that might trap itself beside it wasn't sought.", "The remaining notes are on the crystal's structure and ground state.", "Without spin–orbit coupling, a wide gap in r²SCAN+rVV10 of an oxide of Bi is typically within about 10% of the measured edge of absorption.", "With spin–orbit coupling a gap in r²SCAN+rVV10 is usually too narrow, so it needn't be nearer the real one than the gap without."], "caution": "Some of these results are doubtful; see the notes after them.", "structure": {"cell": {"a": 12.478, "b": 5.584, "c": 12.224, "beta": 91.19}, "sites": [["Bi", "8f", 0.0921, 0.2443, 0.0463], ["W", "4e", 0, 0.8142, 0.25], ["Te", "8f", 0.1928, 0.2682, 0.3581], ["O", "8f", 0.0021, 0.0961, 0.8998], ["O", "8f", 0.0761, 0.3942, 0.4383], ["O", "8f", 0.1101, 0.3849, 0.7409], ["O", "8f", 0.1156, 0.1096, 0.2453], ["O", "8f", 0.2186, -0.0024, 0.4499]], "relaxed_in": "r²SCAN+rVV10", "starting_structure": "a calculated one from the Materials Project"}, "values": {"stable_charges": null, "transition_levels": null}, "ground_state": {"method": "r²SCAN+rVV10", "program": "our DFT code", "energy_above_hull_meV_per_atom": 0, "magnetic_order": "none"}, "notes_on_the_results": {"notes": ["VASP then ran HSE06 on five of the defect's structures and on the perfect cell, with the atoms held. Those are the states that were stable in r²SCAN or might become so, and the hybrid hasn't tested any other charge. The valence-band top is the perfect cell's highest level, moved by r²SCAN's step from its k-point to the true top, and the gap of 3.9 eV is HSE06's by our DFT code. These values leave out spin–orbit coupling, which narrows the ground state's gap by 0.27 eV.", "Its levels in HSE06 aren't settled, since the study in r²SCAN, with self-interaction taken out, traps a hole on it, and the hybrid binds it less than that study does, and by under 0.6 eV if at all, on a structure from that study.", "Counting from the valence-band top, the study from r²SCAN+rVV10's energies, in the same gap, has (+1/0) at 0.40 eV; (0/−2) at 2.32 eV. That study's energy at a charge of +1 isn't plain r²SCAN's, whose self-interaction tends to spread a carrier. The trapped hole's energy is taken from its orbital, as calculated in the same structure without that carrier.", "These further numbers aren't settled. By HSE06's own states, at +2, +1, 0, −1 and −2, (+2/+1) lies 0.06 eV above the valence-band top, (+1/0) lies 0.13 eV above the valence-band top and (0/−2) lies 1.54 eV below the conduction-band bottom.", "The remaining notes are on the crystal's structure and ground state.", "The ground state's band edges weren't searched for again with spin–orbit coupling, so its gap with that may be too wide."]}, "run_times": {"this_property": ["Our DFT code, r²SCAN single point (30 atoms, 24 k-points): 17 s on 4 vCPUs (AMD EPYC).", "Our DFT code, r²SCAN single point (30 atoms, 108 k-points): 17 s on 16 vCPUs (AMD EPYC).", "Our DFT code, r²SCAN single point with band energies, 2 runs (30 atoms, 24 k-points): 10 s (bands at 44 k-points) and 10 s (bands at 12 k-points) on 16 vCPUs (AMD EPYC).", "Our DFT code, HSE06 single point with band energies (30 atoms, 24 k-points, bands at 1 k-point): 2.9 min on 16 vCPUs (AMD EPYC).", "Our DFT code, r²SCAN single point with band energies (30 atoms, 60 k-points, bands at 4 k-points): 19 s on 16 vCPUs (Intel Xeon).", "Our DFT code, r²SCAN DFPT Γ-point phonons, permittivity and Born charges with their ground state (30 atoms, 24 k-points, further k-points of its own for the field's response): 1.8 min on 16 vCPUs (Intel Xeon).", "pydefect, finite-size charge corrections, 28 runs: 2 to 5 s each on 4 vCPUs, summing to 71 s.", "Its runs, timed or not, include those on the perfect crystal, and the semilocal search for the defect's structures."]}}